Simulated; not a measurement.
{"formula": "TiTa6Rh", "space_group": "Amm2", "property": "plasma frequency and Fermi velocity", "method": {"name": "r²SCAN", "program": "The DFT code and BoltzTraP2 26.3.1", "known_error": "In our tests on 28 metals, its plasma frequencies missed the measured ones by 13% in the median and were mostly too high, most of all in the magnets Fe and FeSn, at 1.7 and 2.6 times the measured."}, "notes": ["BoltzTraP2 interpolated the bands from 235 irreducible k-points. The sums over the Fermi surface are at 300 K, without spin–orbit coupling. The plasma frequency is Drude's, unscreened. All electrons are taken to have one mean free path λ, which isn't calculated. Correlations that make electrons heavier are left out."], "structure": {"cell": {"a": 3.267, "b": 9.215, "c": 9.142}, "sites": [["Ti", "2a", 0, 0, 0], ["Ta", "2a", 0, 0, 0.488], ["Ta", "2b", 0.5, 0, 0.7441], ["Ta", "4d", 0, 0.2467, 0.2408], ["Ta", "4e", 0.5, 0.2493, 0.492], ["Rh", "2b", 0.5, 0, 0.2407]], "relaxed_in": "r²SCAN", "starting_structure": "a calculated one from the Alexandria database"}, "values": {"plasma_frequency_eV": 5.83, "rms_fermi_velocity_1e5_m_per_s": 5.05, "resistivity_times_mean_free_path_1e-16_ohm_m2": 7.77, "lowest_plasma_frequency_eV": 5.67, "highest_plasma_frequency_eV": 6.11, "resistivity_times_mean_free_path_along_best_axis_1e-16_ohm_m2": 6.82, "resistivity_times_mean_free_path_along_worst_axis_1e-16_ohm_m2": 8.37}, "ground_state": {"method": "r²SCAN", "program": "dft", "energy_above_hull_meV_per_atom": 36, "magnetic_order": "none"}, "notes_on_the_results": {"notes": ["The plasma frequency is 6.11 eV along a, 5.69 along c and 5.67 along b, with a root mean square of 5.83. On their own k-mesh, these sums have 0.88 states per eV and atom at the Fermi level.", "The resistivity times λ is 6.82 × 10⁻¹⁶ Ω m² along a, 8.35 along c and 8.37 along b, with a harmonic mean of 7.77."]}, "run_times": {"this_property": ["r²SCAN single point with band energies (8 atoms, 324 k-points, bands at 99 k-points): 24 s on 4 vCPUs (AMD EPYC).", "r²SCAN single point with band energies, 2 runs (8 atoms, 324 k-points): 15 s (bands at 235 k-points) and 19 s (bands at 320 k-points) on 16 vCPUs (AMD EPYC).", "BoltzTraP2, band interpolation and Boltzmann transport, 2 runs (8 atoms, 9 bands): 9 s (99 irreducible k-points) and 9 s (235 irreducible k-points) on 4 vCPUs (AMD EPYC).", "Together these used 12 vCPU-minutes."]}}